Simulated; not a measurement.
{"formula": "MnFeCoGa", "space_group": "Pmmm", "property": "plasma frequency and Fermi velocity", "method": {"name": "r²SCAN", "program": "The DFT code and BoltzTraP2 26.3.1", "known_error": "In our tests on 28 metals, its plasma frequencies missed the measured ones by 13% in the median and were mostly too high, most of all in the magnets Fe and FeSn, at 1.7 and 2.6 times the measured."}, "notes": ["BoltzTraP2 interpolated the bands from 1620 irreducible k-points. The sums over the Fermi surface are at 300 K, without spin–orbit coupling. The plasma frequency is Drude's, unscreened. All electrons are taken to have one mean free path λ, which isn't calculated. Correlations that make electrons heavier are left out.", "These are the figures of the magnetic order that is given, and can change much with that order.", "The remaining notes are on the crystal's structure and ground state.", "r²SCAN puts the magnetic metals Cr, Fe and Co too low in energy beside many of their compounds, so one that has been made can seem unstable, most of all where that element is among its competing phases.", "r²SCAN can give a metal moments that are too large, or that the real one lacks, and can choose the wrong order."], "structure": {"cell": {"a": 3.774, "b": 3.768, "c": 3.489}, "sites": [["Mn", "1a", 0, 0, 0], ["Fe", "1f", 0.5, 0.5, 0], ["Co", "1g", 0, 0.5, 0.5], ["Ga", "1d", 0.5, 0, 0.5]], "relaxed_in": "r²SCAN", "starting_structure": "a calculated one from the Alexandria database"}, "values": {"plasma_frequency_eV": 4.12, "rms_fermi_velocity_1e5_m_per_s": 4.04, "resistivity_times_mean_free_path_1e-16_ohm_m2": 13.1, "lowest_plasma_frequency_eV": 3.56, "highest_plasma_frequency_eV": 4.64, "resistivity_times_mean_free_path_along_best_axis_1e-16_ohm_m2": 10.1, "resistivity_times_mean_free_path_along_worst_axis_1e-16_ohm_m2": 16.0, "spin_polarisation_of_current_percent": 18}, "ground_state": {"method": "r²SCAN", "program": "dft", "energy_above_hull_meV_per_atom": 57, "magnetic_order": "ferromagnetic"}, "notes_on_the_results": {"notes": ["The plasma frequency is 4.64 eV along a, 4.10 along c and 3.56 along b, with a root mean square of 4.12.", "The resistivity times λ is 10.1 × 10⁻¹⁶ Ω m² along a, 14.9 along c and 16.0 along b, with a harmonic mean of 13.1.", "The mean plasma frequency is 3.16 eV for the majority spin and 2.65 eV for the minority spin, which add in squares. In these sums the two spins have 0.12 and 0.37 states per eV and atom, with root-mean-square velocities of 6.20 and 2.99 × 10⁵ m/s. With one relaxation time, the current's spin polarisation is 18%, in favour of the majority spin."]}, "run_times": {"this_property": ["r²SCAN single point with band energies, 6 runs (4 atoms, 4,312 k-points, spin-polarised): from 12 s (bands at 810 k-points) to 33 s (bands at 630 k-points) on 16 vCPUs, summing to 2.7 min.", "BoltzTraP2, band interpolation and Boltzmann transport, 3 runs (4 atoms, 8 bands): from 15 s (250 irreducible k-points) to 34 s (1,620 irreducible k-points) on 4 vCPUs (AMD EPYC), summing to 69 s.", "Together these used 47 vCPU-minutes."]}}